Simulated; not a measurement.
{"formula": "La2MgGeO6", "space_group": "R-3", "property": "Bader charges", "method": {"name": "r²SCAN, with Bader's analysis of the density", "program": "our DFT code", "known_error": "In our tests on over 100 crystals, our DFT code's and VASP's mean charges of an element differed by 0.01 e in the median, and by about 0.3 e at most, in perchlorates, where our DFT code's match a calculation with all the electrons."}, "notes": ["A Bader charge is not an oxidation state: in a salt it's usually smaller, and in an alloy it also counts how the atoms share the space.", "Our own script averages the atoms' charges, and gives any maximum of the density on a bond between two like atoms of a non-metal or metalloid to those atoms.", "The remaining notes are on the crystal's structure and ground state.", "The gap in r²SCAN is typically 20 to 30% too narrow, by our tests."], "structure": {"cell": {"a": 5.521, "c": 13.334}, "sites": [["La", "6c", 0, 0, 0.2506], ["Mg", "3a", 0, 0, 0], ["Ge", "3b", 0, 0, 0.5], ["O", "18f", 0.0148, 0.4495, 0.2477]], "relaxed_in": "r²SCAN", "starting_structure": "a measured one from the Crystallography Open Database"}, "values": {"mean_charges_e": {"La": 2.15, "Mg": 1.76, "Ge": 2.53, "O": -1.43}, "mean_basin_volumes_Å3": {"La": 17.3, "Mg": 4.3, "Ge": 5.8, "O": 12.1}}, "ground_state": {"method": "r²SCAN", "program": "our DFT code", "energy_above_hull_meV_per_atom": 0, "magnetic_order": "none"}, "notes_on_the_results": {"notes": ["The remaining notes are on the crystal's structure and ground state.", "The crystal's relaxation began in space group R3 with 10 atoms in the primitive cell, and ended within 0.03 Å of the higher symmetry of space group R-3."]}, "run_times": {"this_property": ["Our DFT code, r²SCAN single point with Bader charges (10 atoms, 7×7×7 k-mesh): 8 s on 4 vCPUs (AMD EPYC)."]}}